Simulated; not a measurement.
{"formula": "SnGeTe2", "space_group": "Pm", "property": "spontaneous polarisation and its reversal", "method": {"name": "r²SCAN+rVV10, with a search for a non-polar structure from which the Berry phase could be followed, at 0 K", "program": "The DFT code, with our own scripts for that search", "known_error": "The error of these figures isn't known, since our tests against measurement counted no such run."}, "notes": ["The values leave out spin–orbit coupling.", "The remaining notes are on the crystal's structure and ground state.", "With spin–orbit coupling a gap in r²SCAN+rVV10 is usually too narrow, so it needn't be nearer the real one than the gap without."], "caution": "Some of these results are doubtful; see the notes after them.", "structure": {"cell": {"a": 4.478, "b": 4.32, "c": 6.234, "beta": 92.43}, "sites": [["Sn", "1a", 0, 0, 0], ["Ge", "1b", 0.4589, 0.5, 0.5198], ["Te", "1a", 0.0429, 0, 0.4858], ["Te", "1b", 0.5253, 0.5, 0.9706]], "relaxed_in": "r²SCAN+rVV10", "starting_structure": "an ordered model of a disordered alloy, made by putting other elements into a structure from the Materials Project or the Crystallography Open Database and relaxing it with the learned potential PET-OMat"}, "values": {"spontaneous_polarisation_μC_per_cm2": null, "switching_barrier_upper_bound_meV_per_atom": null, "polar_well_depth_upper_bound_meV_per_atom": null, "ideal_switching_field_upper_bound_MV_per_cm": null}, "ground_state": {"method": "r²SCAN+rVV10", "program": "dft", "energy_above_hull_meV_per_atom": 34, "magnetic_order": "none"}, "notes_on_the_results": {"notes": ["This run failed a check, so its figures are only in these notes, as calculated, and aren't given as values. In r²SCAN+rVV10 the crystal's own gap is only 0.14 eV, which is too small for us to rely on a Berry phase.", "No polarisation or barrier is given. The reference is a non-polar structure halfway to the reversed crystal, but it has no gap, or nearly none, in r²SCAN+rVV10 (whose gaps are usually too narrow). Each atom is taken straight to a nearby place of its kind in the reversed copy, so routes on which a group turns far, and most on which layers slide, aren't tried.", "Relaxed with its symmetry held, the reference has space group P4/mmm, and came out 24.1 meV per atom above the crystal.", "With its own axes and origin, it has a = 4.348 Å and c = 6.146 Å, with Sn at 1a (0, 0, 0), Ge at 1d (0.5, 0.5, 0.5), Te at 1b (0, 0, 0.5) and Te at 1c (0.5, 0.5, 0).", "The search went on to far references, which take a large shear, or a shift of over 1.2 Å for some atom or 0.56 Å as a root mean square, but any that DFT was given couldn't be relaxed, or changed too far as it relaxed.", "The remaining notes are on the crystal's structure and ground state.", "In r²SCAN+rVV10, a gap as narrow as this crystal's is often half the real one, or less."]}, "run_times": {"this_property": ["r²SCAN+rVV10 relaxation, 2 runs (4 atoms): 9 s (150 k-points, 6 steps) and 9 s (360 k-points, 5 steps) on 4 vCPUs (AMD EPYC).", "r²SCAN+rVV10 relaxation, 3 runs (4 atoms): from 9 s (360 k-points, 4 steps) to 18 s (150 k-points, 15 steps) on 16 vCPUs (AMD EPYC), summing to 37 s.", "r²SCAN+rVV10 single point with band energies, 3 runs (4 atoms, 245 k-points): from 5 s (bands at 27 k-points) to 8 s (bands at 101 k-points) on 4 vCPUs (AMD EPYC), summing to 19 s.", "r²SCAN+rVV10 single point with band energies (4 atoms, 245 k-points, bands at 560 k-points): 8 s on 16 vCPUs (AMD EPYC).", "Together these used 14 vCPU-minutes."]}}